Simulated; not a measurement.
{"formula": "YNbO4", "space_group": "P2/c", "property": "Seebeck coefficient against doping and temperature", "of": {"carriers": "holes"}, "method": {"name": "Boltzmann equation at a constant relaxation time, on HSE06's bands with spin–orbit coupling, as our own script fitted them to its levels and r²SCAN's", "program": "The DFT code and BoltzTraP2 26.3.1", "known_error": "In our only tests with gaps over 1 eV in r²SCAN, on three oxides and TiCoSb, whose gaps reach 2.2 eV, it fell short of all 14 measured coefficients, typically by a third."}, "notes": ["BoltzTraP2 interpolated the bands from 228 k-points that symmetry leaves distinct, and misses further points near the edges by about 1 meV.", "Each mass is that of one parabolic band with as many holes and the same conductivity or Seebeck coefficient.", "The values without an axis are for grains of all orientations side by side. In so low a symmetry the axes are the conductivity's principal ones, which are found anew at each doping and temperature.", "While one sign of carrier conducts, the coefficient depends on how the relaxation time changes with energy, and not on its length. The second set of values has scattering in proportion to the density of states, which in doped crystals missed measurements by more, nearly always falling short, and sometimes had the wrong sign.", "Doping only moves the Fermi level in the static crystal's bands, which is crude at 10²¹ per cm³. Phonon drag and polarons are left out, and whether the crystal can be so doped or so heated isn't calculated.", "The remaining notes are on the crystal's structure and ground state.", "In a wide-gap oxide of Ti, V, Nb, Ta, Mo or W, the gap in r²SCAN is typically 0 to 15% below the measured edge of absorption, by our tests."], "caution": "Some of these results are doubtful; see the notes after them.", "values": {"net_doping_per_cm3": [1e+18, 1e+19, 1e+20, 1e+21], "seebeck_coefficient_microvolt_per_K": {"300 K": [587, 390, 202, 74], "600 K": [706, 508, 315, 159], "900 K": [793, 595, 399, 222]}, "seebeck_coefficient_with_scattering_by_density_of_states_microvolt_per_K": {"300 K": [524, 327, 144, 10], "600 K": [620, 422, 227, 59], "900 K": [688, 489, 293, 114]}, "seebeck_coefficient_by_axis_microvolt_per_K": {"best conducting": {"300 K": [584, 387, 199, 64], "600 K": [692, 494, 300, 140], "900 K": [770, 572, 376, 200]}, "second": {"300 K": [583, 386, 198, 91], "600 K": [730, 532, 339, 179], "900 K": [813, 615, 419, 238]}, "third": {"300 K": [599, 402, 216, 76], "600 K": [712, 515, 323, 177], "900 K": [813, 615, 420, 246]}}, "conductivity_over_relaxation_time_1e18_per_ohm_m_s": {"300 K": [0.014, 0.14, 1.3, 10], "600 K": [0.011, 0.11, 1.0, 8.6], "900 K": [0.0084, 0.084, 0.82, 7.4]}, "conductivity_over_relaxation_time_by_axis_1e18_per_ohm_m_s": {"best conducting": {"300 K": [0.023, 0.23, 2.2, 16], "600 K": [0.017, 0.17, 1.6, 13], "900 K": [0.012, 0.12, 1.2, 10]}, "second": {"300 K": [0.0095, 0.095, 0.9, 8.1], "600 K": [0.008, 0.08, 0.79, 7.3], "900 K": [0.0069, 0.069, 0.69, 6.5]}, "third": {"300 K": [0.0088, 0.088, 0.88, 6.4], "600 K": [0.0073, 0.073, 0.71, 5.9], "900 K": [0.0061, 0.061, 0.6, 5.5]}}, "fermi_level_below_the_valence_band_top_eV": {"300 K": [-0.11, -0.05, 0.02, 0.14], "600 K": [-0.29, -0.17, -0.05, 0.1], "900 K": [-0.51, -0.33, -0.15, 0.05]}, "conductivity_mass_in_electron_masses": {"300 K": [2.0, 2.0, 2.1, 2.8], "600 K": [2.6, 2.6, 2.7, 3.3], "900 K": [3.4, 3.4, 3.4, 3.8]}, "seebeck_mass_in_electron_masses": {"300 K": [2.1, 2.1, 2.1, 2.5], "600 K": [2.6, 2.6, 2.7, 3.3], "900 K": [3.4, 3.4, 3.4, 3.9]}, "highest_power_factor_over_relaxation_time_1e10_W_per_m_K2_s": {"300 K": 6.0, "600 K": 22, "900 K": 37}, "doping_at_that_power_factor_per_cm3": {"300 K": 3e+20, "600 K": 1e+21, "900 K": 1e+21}, "seebeck_coefficient_at_that_power_factor_microvolt_per_K": {"300 K": 138, "600 K": 159, "900 K": 222}, "gap_of_these_bands_eV": 4.97}, "structure": {"cell": {"a": 5.106, "b": 5.43, "c": 5.313, "beta": 95.66}, "sites": [["Y", "2e", 0, 0.2408, 0.25], ["Nb", "2f", 0.5, 0.7039, 0.25], ["O", "4g", 0.2533, 0.0792, 0.5948], ["O", "4g", 0.2639, 0.4401, 0.9802]], "relaxed_in": "r²SCAN", "starting_structure": "a calculated one from the Alexandria database"}, "ground_state": {"method": "r²SCAN", "program": "dft", "energy_above_hull_meV_per_atom": 0, "magnetic_order": "none"}, "notes_on_the_results": {"notes": ["The bands are r²SCAN's, corrected by a fit to HSE06's own levels at 45 k-points. Near the edges the fit misses a point that is left out of it by about 3 meV, on average.", "The bands have a gap of 4.97 eV, against a gap of 3.89 eV in r²SCAN with spin–orbit coupling.", "Within 0.3 eV of their top, the valence bands have maxima at Γ (one valley) and at Γ (one valley, 0.23 eV lower).", "The highest power factor is sought among the dopings of 10¹⁷ to 10²¹ per cm³ that give the coefficient the carriers' own sign, and leave the Fermi level within 0.5 eV of the gap. At 600 and 900 K it is still rising at one of those limits."]}, "run_times": {"this_property": ["r²SCAN+SOC single point with band energies, 5 runs (12 atoms, 72 k-points): from 8 s (bands at 14 k-points) to 19 s (bands at 85 k-points) on 16 vCPUs (AMD EPYC), summing to 71 s.", "Gaussian-process model of a hybrid's correction to the bands, 3 runs: 1 to 2 s each on 4 vCPUs (AMD EPYC), summing to 5 s.", "HSE06+SOC single point with band energies, 2 runs (12 atoms, 36 k-points, light settings): 58 s (bands at 13 k-points) and 66 s (bands at 18 k-points) on 16 vCPUs (AMD EPYC).", "BoltzTraP2, band interpolation and Boltzmann transport (12 atoms, 11 bands, 228 irreducible k-points): 8 s on 4 vCPUs (AMD EPYC).", "BoltzTraP2, band interpolation and search for valleys (12 atoms, 11 bands, 228 irreducible k-points): 3 s on 4 vCPUs (AMD EPYC).", "Together these used 53 vCPU-minutes."]}}